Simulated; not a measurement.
{"material": "amorphous SiO₂/largely crystalline HfO₂ with an oxide layer of 50% La and 50% Ra", "family": "dipole layers between amorphous silica and largely crystalline hafnia", "design": {"dopant": "La", "codopant": "Ra", "share": 50}, "added_cations_1e14_per_cm2": {"La": 3.63, "Ra": 3.63}, "method": "Learned potentials made this structure. NEP89 quenched the two films, and PET-MAD relaxed them, and then, with every mass set to 25 u, melted the middle of the stack at 5000 K, held it at 3200 K for 4.5 ps, cooled it to 1400 K in 9 ps and then to 100 K, and relaxed it. r²SCAN at 500 eV (PAW, Γ point, dipole correction) then relaxed it for up to 12 steps, towards 0.12 eV/Å. Atoms tagged 0 stayed where the potentials put them, and those tagged 2 moved as one body. The undoped stacks' and crystalline oxides' values were calculated beforehand in the DFT code, with the same PAW files. A threshold shift is the vacuum step of a blank, which is the same stack with a layer of HfO₂, less this stack's.", "check_against_measurements": "This method missed its check: for six elements, differences between mean shifts were 0.32 V off, where 0.25 was allowed and predicting no change gives 0.44. That supports a large change's direction, and not its size. The other quantities are unchecked. No measured shift was compared for Ra.", "limits": "There is no silicon channel, gate metal or fixed charge, and the layer was put at the interface by hand. The potentials have no explicit long-range electrostatics. PET-MAD's energies favour large dipoles more than r²SCAN's do, so it probably exaggerates differences between layers. The slab's free faces can set its gap. The melt's height is fixed by an assumed volume for each oxide, which the added thickness mostly repeats.", "note": "This is one small glass. Its step scatters from glass to glass by 0.6 to 1.2 V, depending on the layer, so only the mean of many is a prediction. A state's shares are as the DFT code divides it among the atoms, and another division would give other shares.", "zero_of_the_shifts": "The blank only adds HfO₂ to HfO₂, which should shift nothing, yet its vacuum step lies 0.26 ± 0.05 V from that of the stack with no layer, for an unknown cause. So the zero of these shifts is unsure by about that much, and those from the blank were mostly more negative than the measured ones.", "threshold_shift_of_all_cells_V": {"mean": -1.103, "standard_error": 0.084, "cells": 127, "mean_from_the_stack_with_no_layer": -0.842}, "r2SCAN": {"vacuum_step_hafnia_less_silica_eV": 0.023, "slab_gap_eV": 3.442, "highest_filled_state_shares": {"O": 0.95, "Si": 0.0, "Hf": 0.04, "Ra": 0.0, "La": 0.0}, "lowest_empty_state_shares": {"O": 0.47, "Si": 0.01, "Hf": 0.32, "Ra": 0.12, "La": 0.09}, "threshold_shift_V": -1.853, "largest_force_left_eV_per_angstrom": 0.104, "dopants": {"La": {"effective_coordination_number": 5.08, "oxygen_bond_angstrom": 2.373, "share_of_its_oxygens_on_Si": 0.48, "share_of_its_oxygens_on_Hf": 0.67}, "Ra": {"effective_coordination_number": 5.27, "oxygen_bond_angstrom": 2.767, "share_of_its_oxygens_on_Si": 0.52, "share_of_its_oxygens_on_Hf": 0.62}}, "Si_O_Si_bridges": 41, "oxygens_on_one_Si": 15, "O_O_bonds": 0}, "structure_from_the_learned_potentials": {"cell_angstrom": [10.5, 10.5, 30.0], "elements": "O O Si O O Si O O O O Si Si O Si O O Si Si Si O Si O O O Si Si O O O O Si Si O O O O Si O O O O O Si O Si Si O Si O O O O Si O O O O O O O O Si O Si Si Si O O Si O O O O O Hf O O O O O O Hf Hf Hf Hf O Hf Hf O O O O O O O Hf O Hf O O O O O O Hf O Hf Hf O O Hf O Hf O O O O O Hf Hf Hf O O Hf O O O Hf O O O Hf Hf O O Hf O O O O Hf Hf O O Ra O O O O O O O La O La Ra La Ra Ra O La O", "tags": "100111001101111001110010100101000110100000010100001100010110011111110101211221212111122111112222212112211222112221221111111122221112212212112222111111111111111111", "positions_angstrom": [[10.374, 5.865, 11.265], [4.109, 6.675, 7.561], [1.584, 4.051, 8.084], [7.825, 9.041, 14.366], [8.281, 3.754, 9.633], [1.433, 5.666, 10.793], [2.352, 7.379, 5.807], [8.678, 5.124, 7.701], [7.041, 3.013, 14.04], [9.704, 1.762, 13.795], [1.629, 8.667, 6.528], [8.909, 6.45, 11.745], [9.125, 7.988, 12.226], [2.002, 8.58, 9.727], [6.187, 9.663, 12.346], [1.655, 8.47, 8.154], [7.398, 9.168, 8.617], [2.205, 1.502, 15.497], [6.688, 0.085, 11.096], [5.537, 6.148, 17.254], [3.836, 0.393, 6.386], [2.869, 3.189, 7.616], [10.463, 9.457, 13.952], [0.127, 3.354, 7.92], [8.993, 5.649, 14.521], [7.943, 5.652, 6.337], [7.91, 9.407, 5.517], [2.085, 7.018, 10.212], [6.96, 10.434, 7.697], [3.504, 9.248, 9.814], [5.672, 6.67, 7.98], [6.789, 10.482, 6.076], [5.194, 10.15, 5.836], [1.092, 9.356, 10.784], [5.113, 8.587, 14.539], [5.534, 3.272, 6.742], [9.252, 8.444, 13.806], [0.074, 8.82, 6.04], [6.182, 8.06, 8.676], [6.534, 6.389, 6.649], [7.602, 4.289, 5.464], [2.514, 9.981, 6.134], [3.943, 3.288, 6.386], [5.424, 0.537, 10.179], [9.007, 8.393, 6.243], [6.259, 9.553, 13.986], [3.984, 0.674, 7.991], [2.973, 6.073, 6.555], [8.116, 2.613, 7.367], [3.692, 1.853, 5.632], [8.223, 5.836, 13.107], [1.708, 4.439, 9.703], [9.042, 3.619, 8.215], [3.614, 4.779, 5.732], [7.008, 1.477, 5.431], [7.827, 6.191, 10.577], [8.846, 6.849, 5.69], [2.384, 5.302, 12.054], [0.806, 3.142, 12.403], [8.65, 8.45, 7.841], [5.913, 5.393, 8.948], [3.92, 0.313, 9.588], [7.562, 1.338, 11.623], [9.822, 3.185, 13.087], [7.034, 2.778, 12.355], [7.096, 4.835, 10.036], [8.215, 5.14, 15.802], [6.311, 3.978, 11.199], [7.038, 2.917, 6.201], [7.662, 9.691, 10.119], [1.665, 5.462, 7.306], [8.585, 3.488, 12.146], [0.588, 5.986, 24.562], [3.485, 3.32, 13.514], [5.546, 6.12, 19.343], [8.229, 7.727, 22.553], [5.508, 0.732, 22.748], [9.452, 5.898, 20.946], [8.273, 2.475, 24.508], [1.3, 0.904, 16.708], [0.583, 2.486, 24.567], [5.081, 2.422, 14.557], [2.9, 7.865, 20.438], [2.896, 4.21, 20.371], [0.103, 5.792, 19.319], [0.581, 9.489, 24.569], [6.981, 4.227, 24.135], [8.18, 7.624, 20.397], [9.452, 0.724, 18.591], [6.927, 2.51, 20.555], [4.936, 4.23, 15.547], [4.232, 2.524, 20.886], [8.229, 4.224, 22.55], [8.273, 9.472, 24.514], [5.508, 4.232, 22.745], [1.731, 7.737, 24.14], [0.258, 0.734, 22.751], [3.021, 0.702, 20.417], [2.979, 7.743, 22.553], [6.736, 4.404, 18.771], [1.814, 2.422, 20.204], [8.229, 0.724, 22.555], [5.508, 7.735, 22.747], [1.659, 6.192, 20.511], [6.552, 4.524, 16.698], [0.256, 7.736, 22.753], [4.393, 2.482, 23.034], [6.979, 7.727, 24.138], [4.026, 1.024, 18.759], [6.986, 5.91, 20.759], [1.729, 0.737, 24.143], [8.278, 5.971, 24.508], [9.644, 2.481, 23.037], [9.416, 4.254, 18.846], [5.832, 2.48, 24.562], [3.024, 9.488, 24.513], [4.236, 4.227, 18.878], [3.793, 1.461, 15.811], [8.074, 4.151, 20.437], [1.864, 4.355, 13.896], [5.585, 2.34, 19.047], [10.127, 4.488, 14.149], [1.848, 9.534, 19.792], [8.279, 0.828, 20.275], [2.98, 4.235, 22.549], [3.029, 5.987, 24.503], [3.026, 2.49, 24.511], [9.646, 5.981, 23.036], [8.976, 9.461, 20.828], [9.438, 2.477, 20.852], [3.682, 7.335, 18.676], [9.642, 9.484, 23.04], [6.978, 0.727, 24.14], [6.578, 7.909, 19.264], [5.836, 5.98, 24.559], [4.396, 5.984, 23.031], [9.538, 7.37, 18.802], [0.258, 4.232, 22.751], [4.186, 6.0, 20.896], [1.62, 4.63, 18.506], [1.734, 4.234, 24.137], [4.392, 9.484, 23.038], [5.831, 9.48, 24.566], [2.979, 0.741, 22.556], [0.466, 9.205, 17.596], [5.412, 2.147, 12.516], [6.711, 0.59, 19.013], [4.145, 9.478, 20.933], [6.153, 0.487, 14.75], [2.939, 1.3, 10.426], [1.712, 3.109, 15.513], [9.659, 7.124, 14.753], [3.293, 5.358, 16.9], [6.307, 2.533, 17.036], [0.681, 0.576, 12.281], [2.801, 8.242, 13.51], [3.854, 3.254, 11.239], [8.372, 1.282, 15.859], [5.178, 9.466, 17.478], [2.05, 0.69, 14.08], [0.423, 2.478, 18.444], [2.256, 6.024, 14.901]]}, "structure_after_r2SCAN": {"cell_angstrom": [10.5, 10.5, 30.0], "elements": "O O Si O O Si O O O O Si Si O Si O O Si Si Si O Si O O O Si Si O O O O Si Si O O O O Si O O O O O Si O Si Si O Si O O O O Si O O O O O O O O Si O Si Si Si O O Si O O O O O Hf O O O O O O Hf Hf Hf Hf O Hf Hf O O O O O O O Hf O Hf O O O O O O Hf O Hf Hf O O Hf O Hf O O O O O Hf Hf Hf O O Hf O O O Hf O O O Hf Hf O O Hf O O O O Hf Hf O O Ra O O O O O O O La O La Ra La Ra Ra O La O", "tags": "100111001101111001110010100101000110100000010100001100010110011111110101211221212111122111112222212112211222112221221111111122221112212212112222111111111111111111", "positions_angstrom": [[10.447, 5.848, 11.143], [4.109, 6.675, 7.561], [1.584, 4.051, 8.084], [7.881, 8.9, 14.213], [8.267, 3.736, 9.613], [1.518, 5.625, 10.756], [2.352, 7.379, 5.807], [8.678, 5.124, 7.701], [7.19, 2.964, 14.021], [9.852, 1.793, 13.735], [1.629, 8.667, 6.528], [8.992, 6.447, 11.638], [9.232, 7.99, 12.073], [2.091, 8.514, 9.706], [6.204, 9.594, 12.233], [1.655, 8.47, 8.154], [7.398, 9.168, 8.617], [2.294, 1.363, 15.254], [6.734, 0.092, 11.068], [5.906, 5.918, 17.041], [3.836, 0.393, 6.386], [2.869, 3.189, 7.616], [10.461, 9.528, 13.861], [0.127, 3.354, 7.92], [9.175, 5.668, 14.387], [7.943, 5.652, 6.337], [7.91, 9.407, 5.517], [2.217, 6.945, 10.139], [6.96, 10.434, 7.697], [3.59, 9.19, 9.759], [5.672, 6.67, 7.98], [6.789, 10.482, 6.076], [5.194, 10.15, 5.836], [1.202, 9.237, 10.797], [5.219, 8.37, 14.384], [5.534, 3.272, 6.742], [9.347, 8.429, 13.654], [0.074, 8.82, 6.04], [6.182, 8.06, 8.676], [6.534, 6.389, 6.649], [7.602, 4.289, 5.464], [2.514, 9.981, 6.134], [3.943, 3.288, 6.386], [5.473, 0.546, 10.132], [9.007, 8.393, 6.243], [6.313, 9.4, 13.859], [3.984, 0.674, 7.991], [2.973, 6.073, 6.555], [8.116, 2.613, 7.367], [3.692, 1.853, 5.632], [8.333, 5.847, 13.012], [1.757, 4.393, 9.681], [9.042, 3.619, 8.215], [3.614, 4.779, 5.732], [7.008, 1.477, 5.431], [7.88, 6.193, 10.495], [8.846, 6.849, 5.69], [2.468, 5.3, 12.02], [0.912, 3.125, 12.248], [8.65, 8.45, 7.841], [5.913, 5.393, 8.948], [3.964, 0.271, 9.579], [7.665, 1.312, 11.573], [9.951, 3.183, 12.979], [7.153, 2.748, 12.352], [7.107, 4.836, 10.034], [8.467, 5.161, 15.691], [6.365, 3.985, 11.217], [7.038, 2.917, 6.201], [7.714, 9.7, 10.087], [1.665, 5.462, 7.306], [8.678, 3.479, 12.08], [0.992, 5.624, 24.269], [3.608, 3.227, 13.454], [5.954, 5.75, 19.103], [8.632, 7.365, 22.261], [5.911, 0.37, 22.456], [9.837, 5.533, 20.669], [8.676, 2.113, 24.215], [1.322, 0.648, 16.335], [0.986, 2.124, 24.274], [5.233, 2.23, 14.56], [3.234, 7.542, 20.16], [3.285, 3.837, 20.088], [0.482, 5.466, 19.074], [0.984, 9.126, 24.276], [7.384, 3.864, 23.842], [8.571, 7.275, 20.12], [9.814, 0.382, 18.332], [7.293, 2.161, 20.226], [5.108, 4.105, 15.379], [4.634, 2.165, 20.591], [8.632, 3.862, 22.257], [8.676, 9.11, 24.221], [5.911, 3.869, 22.452], [2.134, 7.375, 23.847], [0.661, 0.372, 22.458], [3.402, 0.326, 20.132], [3.382, 7.381, 22.26], [7.144, 4.071, 18.44], [2.211, 2.049, 19.932], [8.632, 0.361, 22.262], [5.911, 7.372, 22.454], [2.013, 5.883, 20.291], [6.826, 4.288, 16.394], [0.659, 7.374, 22.46], [4.796, 2.12, 22.742], [7.382, 7.365, 23.845], [4.406, 0.642, 18.481], [7.384, 5.526, 20.492], [2.132, 0.374, 23.85], [8.681, 5.609, 24.216], [10.047, 2.119, 22.744], [9.805, 3.933, 18.564], [6.235, 2.118, 24.269], [3.427, 9.126, 24.22], [4.635, 3.899, 18.608], [3.838, 1.378, 15.725], [8.454, 3.781, 20.132], [1.986, 4.27, 13.846], [5.924, 1.987, 18.717], [10.295, 4.524, 13.971], [2.205, 9.213, 19.542], [8.638, 0.477, 19.961], [3.382, 3.872, 22.256], [3.432, 5.624, 24.211], [3.43, 2.127, 24.218], [10.049, 5.618, 22.743], [9.328, 9.11, 20.536], [9.811, 2.112, 20.55], [3.931, 7.016, 18.368], [10.045, 9.121, 22.747], [7.381, 0.364, 23.847], [6.94, 7.565, 19.063], [6.238, 5.618, 24.266], [4.799, 5.621, 22.738], [9.919, 7.031, 18.54], [0.661, 3.869, 22.458], [4.567, 5.66, 20.609], [2.022, 4.276, 18.33], [2.137, 3.872, 23.845], [4.795, 9.122, 22.745], [6.234, 9.117, 24.273], [3.382, 0.378, 22.263], [0.75, 8.874, 17.295], [5.56, 2.068, 12.488], [7.122, 0.299, 18.596], [4.54, 9.11, 20.64], [6.217, 0.306, 14.64], [2.967, 1.228, 10.411], [1.773, 2.958, 15.364], [9.854, 7.14, 14.583], [3.598, 5.198, 16.743], [6.442, 2.28, 16.657], [0.755, 0.566, 12.178], [2.979, 8.026, 13.193], [3.96, 3.162, 11.259], [8.592, 0.869, 15.749], [5.555, 9.026, 17.274], [2.289, 0.617, 13.794], [0.788, 2.146, 18.181], [2.402, 5.917, 14.83]]}, "run_times": ["melt and quench of 2 cells with the learned potential PET-MAD, 64 runs (162 atoms): 2,928 to 5,736 s each on 4 vCPUs (AMD EPYC, Intel Xeon).", "r²SCAN relaxation, 128 runs (162 atoms): 255 to 2,929 s each on 16 vCPUs (AMD EPYC, Intel Xeon).", "HSE06 single point, 4 runs (162 atoms): 498 to 577 s each on 16 vCPUs (AMD EPYC)."]}